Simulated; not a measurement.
{"formula": "Cu4Zr7S16", "space_group": "R3m", "property": "point defect", "of": {"defect": "P on S's site", "site": ["S", "9b", 0.1678, 0.8322, 0.2642]}, "method": {"name": "r²SCAN supercell at one k-point, searched from several starting structures in PBEsol, corrected for its size, and set against HSE06's band edges", "program": "VASP 6.6.1, with our DFT code for the band edges and the permittivity, and pydefect 0.10.1 for the correction", "known_error": "Twenty-four acceptors' levels were 0.26 eV from measured ones on average, and mostly too deep; formation energies were 0.5 eV off for Schottky and Frenkel pairs, nearly all in halides, and a like calculation of neutral oxygen vacancies was 0.8 eV off."}, "notes": ["The remaining notes are on the crystal's structure and ground state.", "r²SCAN puts Cu's and Ag's filled d levels too high, so such a compound's gap is typically 0.6 to 1.1 eV too narrow, and can close."], "caution": "Some of these results are doubtful; see the notes after them.", "structure": {"cell": {"a": 7.424, "c": 35.788}, "sites": [["Cu", "3a", 0, 0, 0], ["Cu", "3a", 0, 0, 0.119], ["Cu", "3a", 0, 0, 0.2866], ["Cu", "3a", 0, 0, 0.6202], ["Zr", "3a", 0, 0, 0.8099], ["Zr", "9b", 0.1616, 0.8384, 0.3891], ["Zr", "9b", 0.1676, 0.8324, 0.8931], ["S", "3a", 0, 0, 0.1845], ["S", "3a", 0, 0, 0.4304], ["S", "3a", 0, 0, 0.6838], ["S", "3a", 0, 0, 0.9341], ["S", "9b", 0.1612, 0.8388, 0.7658], ["S", "9b", 0.1678, 0.8322, 0.2642], ["S", "9b", 0.1694, 0.8306, 0.0176], ["S", "9b", 0.1743, 0.8257, 0.5178]], "relaxed_in": "r²SCAN", "starting_structure": "a guess, made by putting other elements into another crystal's structure, and relaxing or resizing it with learned potentials"}, "values": {"host_band_gap_eV": 1.09, "stable_charges": [1, 0, -1], "transition_levels": [{"charges": "+1/0", "above_valence_band_eV": 0.69, "below_conduction_band_eV": 0.4}, {"charges": "0/-1", "above_valence_band_eV": 0.77, "below_conduction_band_eV": 0.32}], "formation_energy_with_fermi_level_at_valence_band_top_eV": {"+1": 0.81, "0": 1.5, "-1": 2.27}, "formation_energy_with_fermi_level_in_mid_gap_eV": 1.35, "growth_for_these_energies": {"favours_the_defect": "most", "chemical_potentials_from_elements_at_0_K_eV": {"P": -0.22, "S": -0.75}, "in_equilibrium_with": ["solid Cu₂P from Alexandria", "solid CuP₂ from the Materials Project", "solid CuZr₄S₈ from the Materials Project"]}, "unpaired_electrons": {"+1": 0, "0": 1, "-1": 0}, "capture_of_a_carrier": {"charge_before": -1, "captures": "hole", "zero_phonon_line_eV": 0.77, "relaxation_energy_eV": 0.25, "mean_phonon_energy_meV": 16, "huang_rhys_factor": 15.0, "classical_barrier_to_nonradiative_capture_eV": 0.28, "emission_peak_if_radiative_eV": 0.52, "emission_width_at_300_K_eV": 0.27}}, "ground_state": {"method": "r²SCAN", "program": "our DFT code", "energy_above_hull_meV_per_atom": 0, "magnetic_order": "none"}, "notes_on_the_results": {"notes": ["Charges from +1 to −1 were calculated, in a supercell of 81 atoms whose images lie 12.7 Å apart. There, at one mean-value k-point, away from Γ, VASP relaxed 13 defect structures with PBEsol, and then, with r²SCAN, the best at each charge that the defect held. A relaxation stops, often at its first step in the second functional, once it is predicted to gain under 4 meV more in the first or 8 meV in the second, and that gain is counted. One that runs out of steps may have up to 50 meV left. The size correction (after Kumagai and Oba) uses a static permittivity of 18 to 30 by axis, from our DFT code's perturbation theory with r²SCAN. That functional gives this crystal a direct gap of only 0.46 eV, so the permittivity is a rough one, from a coarse k-mesh that avoids the points of high symmetry. Of three sites it is on the one that is lowest at a charge of −1, by 0.23 and 0.30 eV in PBEsol. Its other charges were started only there, and on another site its levels may differ. Of the eight sites that S has, only three were calculated.", "Aligned by the mean electrostatic potential, HSE06's valence-band top lies 0.50 eV below r²SCAN's, and its conduction-band bottom 0.13 eV above r²SCAN's, whose gap is 0.46 eV with the supercell's settings. Unless it is said below, a deep level stays put while those edges move, so its depth changes by that edge's shift.", "At a charge of −1, it has 2 Cu at 2.23 to 2.30 Å and 2 Zr at 2.49 Å, where S had 2 Cu at 2.29 Å and 2 Zr at 2.53 Å. At a charge of 0, with one unpaired electron and 34% of the atoms' spin on one Cu, it has 2 Cu at 2.24 to 2.42 Å and 2 Zr at 2.54 Å, where S had 2 Cu at 2.29 Å and 2 Zr at 2.53 Å. At a charge of +1, it has 2 Cu at 2.24 to 2.44 Å and 2 Zr at 2.60 to 2.63 Å, where S had 2 Cu at 2.29 Å and 2 Zr at 2.53 Å, and one Cu atom has moved 0.7 Å off its site.", "At a charge of −1 the defect can capture a hole from the valence-band top, which frees 0.77 eV. The atoms then move, by 5.7 amu^½ Å in mass-weighted distance, and give 0.25 eV to phonons, so the emission peaks at 0.52 eV. Of that relaxation, 0.08 eV is the correction for the cell's size, mostly for the ions' polarisation beyond it. The motion and its forces are only those within the cell. By the forces that set off that motion, the phonons' mean energy is 16 meV, and so the Huang–Rhys factor is 15. That makes the band 0.15 eV wide at half its height in the cold, and 0.27 eV at 300 K. The two states' parabolas cross 0.28 eV up, which is the classical barrier to capture without light. Any error in HSE06's gap passes into these energies. Stiff modes rule the phonons' mean energy, so the Huang–Rhys factor is a lower bound. In our tests in GaN, this method's emission peaks were 0.15 to 0.9 eV too low.", "Not every starting structure settled in the search for a distortion that traps an electron at a charge of +1, so a lower state at a charge of 0 may have been missed.", "These further numbers aren't settled. At a charge of 0 the search for a trapped electron found one that is bound by 0.39 eV, but its level reached the gap's other edge, where this method can't follow it. The distortion that traps the electron costs 0.18 eV, so that its light would peak at 0.52 eV.", "The charge 0 is stable by only 0.04 eV, which is within this method's error, so it may not be stable at all. Only the nearest neighbours are listed, so longer bonds may be left out."]}, "run_times": {"this_property": ["Our DFT code, r²SCAN single point (27 atoms, 25 k-points): 12 s on 4 vCPUs (AMD EPYC).", "Our DFT code, HSE06 single point (27 atoms, 32 k-points): 97 s on 32 vCPUs (Intel Xeon).", "Our DFT code, r²SCAN single point with band energies (27 atoms, 32 k-points, bands at 4 k-points): 12 s on 4 vCPUs (AMD EPYC).", "Our DFT code, r²SCAN DFPT permittivity and Born charges with their ground state (27 atoms, 25 k-points): 15 min on 16 vCPUs (AMD EPYC).", "Our DFT code, r²SCAN DFPT Γ-point phonons with their ground state (27 atoms, 25 k-points): 4.1 h on 16 vCPUs (Intel Xeon).", "pydefect, finite-size charge corrections, 21 runs: 2 to 4 s each on 4 vCPUs, summing to 51 s.", "Its runs, timed or not, include those on the perfect crystal, and any on an element, but not those behind its hull of competing phases."]}}